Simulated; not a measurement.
{"material": "amorphous Al₀.₆Sr₀.₄O₁.₃ on Ge", "family": "amorphous insulators on silicon, germanium and other cubic channels", "design": {"channel": "Ge", "host": "Al", "guest": "Sr", "share": 0.4, "nitrogen": 0}, "what": "band alignment of amorphous Al₀.₆Sr₀.₄O₁.₃ and Ge(001), as the mean of 10 stacks", "method": "A stack is periodic, with two abrupt interfaces on Ge(001), and has no native oxide, interlayer or hydrogen. No fixed charge is added. The insulator has just enough extra anions to take the electrons of the faces' cut bonds. The insulator was melted and quenched between the faces by the learned potential PET-MAD, with every mass set to 25 u, under restraints that keep the channel whole, its back bonds free of anions, the anions apart and the film unpolarised. Then r²SCAN relaxed it for up to about eight steps at one k-point, with the channel's inner planes held, and lined up the two sides by the potentials at their atoms. The insulator's edges are medians over 6 cells of the glass alone, which PET-MAD quenched and r²SCAN relaxed. They are from PBE0 with 1/ε∞ of exact exchange, in one snapshot of PET-MAD's zero-point and 300 K vibrations. The channel's edges are HSE06's at r²SCAN's lattice, with the valence edge raised as spin–orbit coupling raises r²SCAN's. The code is our DFT code, but for the channel's lattice and spin–orbit shift and the glass's ε∞, which are VASP's. VASP is version 6.6.1, in our patched build r9 for the channel, and our patched build r10 for the permittivity. Stacks and cells of the glass are tested by their structures, with limits of our own, and those that fail are left out of the means. A stack fails if no chain of bonds leads through its insulator, if it holds a molecule of N₂, or if it partly crystallised. A cell of the glass fails for either of the last two reasons, and also counts as partly crystallised if neighbouring cations' bond-order vectors q₆ overlap by over 0.5 on average. One with a bond between two anions is also run in r²SCAN on 2×2×2 k-points, and fails unless it has a gap of at least 0.5 eV there. Any that fail several tests are counted under only one. The method's own check against measurements was made without these tests. PET-MAD gives forces in two ways, as the gradient of its energy and by a quicker direct prediction, which needn't agree with it. The glass alone was quenched with the gradient. The stacks, and the glasses in the method's own check against measurements, were quenched with the direct forces. On average, the middles of the stacks' films are 92% as dense as the glass. In 2 of the 10 stacks that count, the potential bends inside the channel as if that had lost electrons to the film. The optical permittivity is from r²SCAN in VASP.", "check_against_measurements": {"summary": "This method failed its check, against internal photoemission from one group on 12 channels and photoemission from seven groups on silicon. Between channels, a change in the insulator's conduction edge over the channel's valence edge was 0.68 eV off (root mean square), where 0.5 was allowed and predicting no change gives 0.70. A change of insulator was 0.69 eV off for electrons, against 0.64, and 0.87 for holes, against 0.92. Without silica, both were about twice as far off as predicting no change. Against internal photoemission, the conduction edges of insulators other than silica lay 0.5 eV too low on silicon, on average, and 0.5 eV too high on germanium. Barriers for holes were 0.7 eV too high on average, and Al₂O₃'s and HfO₂'s on silicon 0.9 to 2.3 eV too high. Nine of the alloy channels weren't compared, SiGe among them. The channel's gap, which the barrier for electrons subtracts, is unchecked, as are the density, the permittivity and the bonds.", "properties": {}}, "caveats": ["The potential feels no long-range field, and it sets where the ions near the interface end up, and so the interface's dipole. Melting eight pairs again in r²SCAN moved their mean barriers by up to 0.7 eV, and the standard errors leave that out.", "A stack has a gap if r²SCAN gives it over 0.3 eV at its one k-point. The others are averaged in, and the mean is unsound if they are the majority.", "By our own rule, a cell is partly crystallised if its cations' strongest Bragg peak is over half a perfect crystal's. Glassy ones have 0.15 to 0.4 of it, and some lie between.", "The hybrid's gaps of these glasses can miss those of real films by about 2 eV either way. Silica's is 9.9 eV against a measured 8.9 (Afanas'ev and Stesmans, 2000)."], "against_photoemission": "This very pair wasn't compared. In the check's Al₂O₃ on Ge, the insulator's conduction edge over the channel's valence edge is 0.58 eV above one group's measured value, and the barrier for holes is 0.48 eV above what follows from that group's gap of the insulator. This design may miss by another amount.", "percent_of_stacks_with_a_gap": 100.0, "channel_gap_ev": 0.618, "values": {"electron_barrier_ev": 2.561, "hole_barrier_ev": 3.237, "insulator_gap_ev": 6.415, "density_g_cm3": 3.455, "optical_permittivity": 2.726}, "standard_errors_of_sampling": {"electron_barrier_ev": 0.13, "hole_barrier_ev": 0.125, "insulator_gap_ev": 0.104, "density_g_cm3": 0.026, "optical_permittivity": 0.016}, "standard_deviation_between_stacks_ev": 0.329, "with_the_glass_edges_from": {"r2scan": {"electron_barrier_ev": 1.772, "hole_barrier_ev": 1.425}, "hse06": {"electron_barrier_ev": 1.994, "hole_barrier_ev": 2.21}, "dielectric_dependent_pbe0_at_rest": {"electron_barrier_ev": 2.652, "hole_barrier_ev": 3.377}}, "tests_of_the_structures": {"stacks": {"calculated": 10, "passed": 10}, "cells_of_the_glass": {"calculated": 6, "passed": 6}}, "definitions": "The barrier for holes is the channel's valence edge less the insulator's, and that for electrons is the insulator's conduction edge less the channel's. By our own rule, the glass's valence edge passes over one filled level for every 20 anions, which in oxides usually puts it 0.2 to 0.7 eV under the highest, and with nitrogen can put it further. Its conduction edge passes over up to as many empty levels that are spread over fewer than ten atoms.", "run_times": ["r²SCAN and HSE06 on the channel's crystal in our DFT code (8 atoms): 44 s on 16 vCPUs (Intel Xeon).", "melt and quench of the insulator on the channel with PET-MAD, 10 runs (242 atoms): 986 to 2,566 s each on 16 vCPUs (AMD EPYC).", "r²SCAN relaxation of the stack in our DFT code, 10 runs (242 atoms): 253 to 791 s each on 16 vCPUs (AMD EPYC, Intel Xeon).", "melt, quench and vibrations of the glass with PET-MAD, on its energy's gradient, 6 runs (115 atoms): 4,241 to 4,320 s each on 4 vCPUs (AMD EPYC).", "r²SCAN relaxation of the glass in our DFT code, 6 runs (115 atoms): 135 to 462 s each on 16 vCPUs (AMD EPYC, Intel Xeon).", "levels of the glass in our DFT code, once with HSE06 and twice with dielectric-dependent PBE0, 6 runs (115 atoms): 207 to 743 s each on 16 vCPUs (AMD EPYC, Intel Xeon)."]}